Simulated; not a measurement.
{"series": "Loss of OPh from MCl3(OPh) as a radical, in the gas", "what_changes": "the central atom, M", "about": "These values are gathered from the members' own records, and the series may have further members that aren't given here. A pair of members is compared in the methods that have both. The methods disagree on it if two put it in opposite orders, each by more than any stated margin, and it's otherwise too close to tell if one is within that margin. Signs are counted likewise. A percentage is null where the mean size is within the margin. Agreement between methods doesn't show that they're right.", "quantities": [{"quantity": "the reaction's enthalpy at 298 K, in kJ/mol", "methods_and_checks": [{"for": ["TiCl3(OPh)", "ZrCl3(OPh)", "HfCl3(OPh)"], "about": "Single points, in Gaussian bases, on PBE0-D3(BJ) structures, with shared vibrational and spin–orbit terms. CCSD(T) is in a triple-zeta basis, with MP2's correction to quadruple zeta. A member may never have been made. The check that follows covers only the members that are marked as within it. On 30 measured transition metals' bond enthalpies (nearly all to F, Cl or methyl, and none of them to Zr or Hf), ωB97M-V is off by a mean of 18 kJ/mol (4.8%), and passes the marks that were set beforehand."}, {"for": ["SiCl3(OPh)", "GeCl3(OPh)", "SnCl3(OPh)"], "about": "Single points, in Gaussian bases, on PBE0-D3(BJ) structures, with shared vibrational and spin–orbit terms. CCSD(T) is in a triple-zeta basis, with MP2's correction to quadruple zeta. A member may never have been made. The check that follows covers only the members that are marked as within it. On 36 measured main-group bond enthalpies (nearly all to H, halogens or alkyls, and none of them to Ga or In), ωB97M-V is off by a mean of 10 kJ/mol (3.1%), and passes the marks that were set beforehand."}], "members": [{"member": "TiCl3(OPh)", "note": "ωB97M-V's reaction energy is 37 kJ/mol below CCSD(T)'s 341 (both electronic), so the main value is unsure.", "ωB97M-V": 294.3, "PBE0-D3(BJ)": 307.4, "r²SCAN-D4": 332.2, "ωB97M(2)": 328.9, "CCSD(T)": 331.0}, {"member": "ZrCl3(OPh)", "ωB97M-V": 407.4, "PBE0-D3(BJ)": 401.1, "r²SCAN-D4": 397.5, "ωB97M(2)": 415.7, "CCSD(T)": 414.9}, {"member": "HfCl3(OPh)", "ωB97M-V": 435.9, "PBE0-D3(BJ)": 425.7, "r²SCAN-D4": 421.6, "ωB97M(2)": 444.2, "CCSD(T)": 449.0}, {"member": "SiCl3(OPh)", "ωB97M-V": 414.5, "PBE0-D3(BJ)": 385.7, "r²SCAN-D4": 376.3, "ωB97M(2)": 418.0, "CCSD(T)": 415.5}, {"member": "GeCl3(OPh)", "ωB97M-V": 276.6, "PBE0-D3(BJ)": 263.2, "r²SCAN-D4": 253.1, "ωB97M(2)": 293.4, "CCSD(T)": 293.1}, {"member": "SnCl3(OPh)", "ωB97M-V": 229.2, "PBE0-D3(BJ)": 214.7, "r²SCAN-D4": 206.6, "ωB97M(2)": 242.5, "CCSD(T)": 239.5}], "agreement": {"margin": 4.0, "all methods": {"on_each_member's_sign": {"agree": 6, "disagree": 0}, "on_each_pair's_order": {"agree": 14, "disagree": 1}}, "PBE0-D3(BJ) against ωB97M-V": {"on_each_member's_sign": {"agree": 6, "disagree": 0}, "on_each_pair's_order": {"agree": 14, "disagree": 1}, "mean_difference": -10.0, "mean_absolute_difference_as_percent_of_the_mean_size": 4.2, "mean_absolute_difference_in_changes_between_members_as_percent_of_their_mean_size": 15.2}, "r²SCAN-D4 against ωB97M-V": {"on_each_member's_sign": {"agree": 6, "disagree": 0}, "on_each_pair's_order": {"agree": 14, "disagree": 1}, "mean_difference": -11.8, "mean_absolute_difference_as_percent_of_the_mean_size": 7.1, "mean_absolute_difference_in_changes_between_members_as_percent_of_their_mean_size": 27.5}, "ωB97M(2) against ωB97M-V": {"on_each_member's_sign": {"agree": 6, "disagree": 0}, "on_each_pair's_order": {"agree": 14, "disagree": 0, "too_close_to_tell": 1}, "mean_difference": 14.1, "mean_absolute_difference_as_percent_of_the_mean_size": 4.1, "mean_absolute_difference_in_changes_between_members_as_percent_of_their_mean_size": 11.9}, "CCSD(T) against ωB97M-V": {"on_each_member's_sign": {"agree": 6, "disagree": 0}, "on_each_pair's_order": {"agree": 14, "disagree": 0, "too_close_to_tell": 1}, "mean_difference": 14.2, "mean_absolute_difference_as_percent_of_the_mean_size": 4.1, "mean_absolute_difference_in_changes_between_members_as_percent_of_their_mean_size": 13.3}}}, {"quantity": "the length of the bond that breaks, in Å", "methods_and_checks": ["Relaxed in PBE0-D3(BJ), in the DFT code. On 33 measured gas-phase bond lengths, PBE0-D3(BJ) is off by a mean of 0.009 Å (0.5%), and passes the marks that were set beforehand."], "members": [{"member": "TiCl3(OPh)", "PBE0-D3(BJ)": 1.736}, {"member": "ZrCl3(OPh)", "PBE0-D3(BJ)": 1.881}, {"member": "HfCl3(OPh)", "PBE0-D3(BJ)": 1.876}, {"member": "SiCl3(OPh)", "PBE0-D3(BJ)": 1.618}, {"member": "GeCl3(OPh)", "PBE0-D3(BJ)": 1.751}, {"member": "SnCl3(OPh)", "PBE0-D3(BJ)": 1.947}]}]}